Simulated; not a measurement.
{"formula": "K3LiPb2Sn2", "space_group": "Cmcm", "property": "relaxed structure and formation energy", "method": {"name": "r²SCAN", "program": "dft", "known_error": "On alloys and other crystals with few anions or none in our tests, it missed measured formation enthalpies by 0.05 eV per atom and volumes by 1.5% on average. Its competing phases and elements may have used any of our builds. Put on one zero, their energies agreed within 0.13 meV per atom in nine of ten, but about one magnetic run in fifty ended in another state."}, "notes": ["A learned potential took the relaxation's first steps, and DFT finished it. No distortion of lower symmetry was looked for, except any that an order of spins or orbitals brings, so the crystal may be unstable against one.", "The values with spin–orbit coupling rest on a further run, with no atom moved. All the others leave it out.", "The hull is built from a list of measured and predicted phases of these elements, in the same method. Most of those were relaxed by a learned potential and then loosely by DFT, which in a few left the potential's cell as it was.", "Without spin–orbit coupling, which lowers free atoms of Tl, Pb, Bi and Po, the cohesive energy is too high.", "A label such as K1 counts that element's sites, in the structure's order.", "The formation energy is relative to bcc K, bcc Li, fcc Pb and grey Sn.", "Our list of phases has no other structure of this formula, so none was compared."], "caution": "Some of these results are doubtful; see the notes after them.", "structure": {"cell": {"a": 7.049, "b": 15.855, "c": 10.248}, "sites": [["K", "4c", 0, 0.2234, 0.25], ["K", "8f", 0, 0.3919, 0.5433], ["Li", "4a", 0, 0, 0], ["Pb", "8f", 0, 0.1736, 0.6015], ["Sn", "8g", 0.2139, 0.9625, 0.25]], "relaxed_in": "r²SCAN", "before_relaxation": {"source": "a calculated one, made by putting other elements into a structure from the Materials Project or the Crystallography Open Database and relaxing it with the learned potential PET-OMat", "space_group": "Cmcm", "cell": {"a": 7.027, "b": 16.171, "c": 10.301}, "sites": [["K", "4c", 0, 0.2301, 0.25], ["K", "8f", 0, 0.391, 0.5466], ["Li", "4a", 0, 0, 0], ["Pb", "8f", 0, 0.173, 0.6007], ["Sn", "8g", 0.2199, 0.9614, 0.25]]}}, "values": {"formation_energy_eV_per_atom": -0.365, "energy_above_hull_meV_per_atom": 10, "cohesive_energy_eV_per_atom": 2.4, "band_gap_eV": 0.68, "gap_is_direct": false, "least_direct_gap_eV": 0.9, "density_g_per_cm3": 4.5, "volume_Å3_per_atom": 35.79, "magnetic_order": "none", "formation_energy_with_spin_orbit_eV_per_atom": -0.374, "band_gap_with_spin_orbit_eV": 0.71, "least_direct_gap_with_spin_orbit_eV": 0.9, "dimensions_of_bonding": 3, "is_polar": false, "nearest_neighbours_Å": {"Li–Pb": 2.94, "Sn–Sn": 3.02, "K–Pb": 3.51}, "neighbours": {"K1": "6 Pb (2 at 3.69 and 4 at 4.17 Å), 6 K (2 at 4.02 and 4 at 4.50 Å), 4 Sn (2 at 4.29 and 2 at 4.40 Å) and 2 Li at 4.37 Å", "K2": "3 Pb (1 at 3.51 and 2 at 3.96 Å), 5 K (1 at 3.54 and 4 at 4.02 to 4.50 Å), 4 Sn (2 at 3.73 and 2 at 3.79 Å) and 2 Li at 3.94 Å", "Li": "2 Pb at 2.94 Å, 4 Sn at 3.03 Å and 4 K at 3.94 Å", "Pb": "1 Li at 2.94 Å, 2 Sn at 3.04 Å, 1 Pb at 3.04 Å and 6 K at 3.51 to 4.17 Å", "Sn": "1 Sn at 3.02 Å, 2 Li at 3.03 Å, 2 Pb at 3.04 Å and 6 K (4 at 3.73 to 3.79 and 2 at 4.29 to 4.40 Å) [1 more Sn at 4.03 Å]"}, "lowest_mixture_of_other_formulas": [{"formula": "K3LiPb4", "space_group": "Cmcm", "share_of_atoms": 0.5, "formation_energy_eV_per_atom": -0.366, "structure_is_from": "the Materials Project"}, {"formula": "K3LiSn4", "space_group": "Pnma", "share_of_atoms": 0.5, "formation_energy_eV_per_atom": -0.383, "structure_is_by_analogy": true}], "energy_above_that_mixture_meV_per_atom": 10}, "notes_on_the_results": {"notes": ["With a gap as narrow as this crystal's, r²SCAN can put the wrong valley lowest, as it does in Ge.", "No moments survive from a start with parallel spins.", "The band gap is indirect, from the zone-boundary point k = (0.5, 0.5, 0) to a point near k = (0, 1, 0.33). The least direct gap lies at the zone-boundary point k = (0, 1, 0). Here k is in the reciprocal axes of the conventional cell.", "Spin–orbit coupling narrows the gap in r²SCAN little, if at all. In our tests on such compounds of Pb, Bi or Po, that gap was typically 20 to 30% narrower than HSE06's, which may itself be too wide."]}, "run_times": {"relaxation_and_ground_state": ["The learned potential PET-MAD, first guess at the structure, which DFT may not use (16 atoms): 10 s on 4 vCPUs (Intel Xeon).", "r²SCAN single point, 2 runs (16 atoms, 24 k-points): 16 s and 36 s (spin-polarised) on 4 vCPUs (Intel Xeon).", "r²SCAN relaxation, 2 runs (16 atoms): 9 s (45 k-points, 6 steps) and 20 s (72 k-points, 5 steps) on 16 vCPUs (Intel Xeon).", "r²SCAN single point with band energies, 2 runs (16 atoms, 48 k-points): 15 s (bands at 32 k-points) and 19 s (bands at 69 k-points) on 16 vCPUs (Intel Xeon).", "r²SCAN+SOC single point with band energies (16 atoms, 24 k-points, bands at 10 k-points): 13 s on 16 vCPUs (AMD EPYC).", "Together these used 24 vCPU-minutes."]}}